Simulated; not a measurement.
{"formula": "Li3V2O2(PO4)2", "space_group": "P-1", "property": "effective masses", "method": {"name": "r²SCAN+U without spin–orbit coupling or phonons, as the bare bands' conductivity masses, averaged over each edge's carriers at 300 K", "program": "The DFT code and BoltzTraP2 26.3.1", "known_error": "We have no test on magnets, whose masses depend strongly on the functional and the U."}, "notes": ["A carrier's mass is the harmonic mean over directions.", "The distance to the next band is the least at one k-point, among the states within 0.1 eV of the edge.", "A density-of-states mass is that of one band with both spins which would hold as many carriers.", "The moments are held in their order, which a real crystal may have lost at 300 K. Another order, even of nearly the same energy, can halve or double a heavy mass.", "Values are capped at 50 mₑ. A heavier mass is only rough, and the interpolation's noise can make it far too light.", "These masses can depend strongly on the U, and with the same U two codes differed by a quarter in one of our tests. Real carriers in such a crystal may hop as small polarons, which are left out.", "Coordinates of k are in the reciprocal axes of the conventional cell.", "The remaining notes are on the crystal's structure and ground state.", "In our tests on oxides, the gap in r²SCAN with a U missed measured ones by 0.5 eV on average, and was about as often too wide as too narrow.", "r²SCAN+U can choose the wrong magnetic order, or give one to a crystal that really has none."], "caution": "Some of these results are doubtful; see the notes after them.", "values": {"electron_mass_mₑ": 2.9, "electron_masses_by_direction_mₑ": {"at 4° from c": 1.2, "at 24° from the normal to the bc plane": 5.6, "at 15° from [1−10]": 30}, "electron_density_of_states_mass_mₑ": 3.6, "effective_density_of_conduction_states_at_300_K_per_cm3": 1.7e+20, "conduction_bottom_at": "zone-boundary point k = (0, 0.5, 0)", "distance_to_the_next_conduction_band_of_its_spin_eV": 0.06, "distance_to_the_conduction_bottom_of_the_other_spin_eV": 1.06, "hole_mass_mₑ": 1.7, "hole_masses_by_direction_mₑ": {"along c": 0.6, "at 15° from the normal to the bc plane": 16, "at 3° from the normal to the ac plane": "over 50"}, "hole_density_of_states_mass_mₑ": 3.5, "effective_density_of_valence_states_at_300_K_per_cm3": 1.7e+20, "valence_top_at": "zone-boundary point k = (0, 0, 0.5)", "distance_to_the_next_valence_band_of_its_spin_eV": 0.22, "distance_to_the_valence_top_of_the_other_spin_eV": 2.16}, "structure": {"cell": {"a": 5.207, "b": 5.24, "c": 6.958, "alpha": 106.31, "beta": 107.78, "gamma": 96.33}, "sites": [["Li", "1a", 0, 0, 0], ["Li", "2i", 0.2784, 0.4057, 0.3293], ["V", "1d", 0.5, 0, 0], ["V", "1f", 0.5, 0, 0.5], ["P", "2i", 0.1614, 0.3752, 0.7435], ["O", "2i", 0.1363, 0.7423, 0.4123], ["O", "2i", 0.172, 0.6822, 0.843], ["O", "2i", 0.2339, 0.2411, 0.9164], ["O", "2i", 0.3652, 0.3418, 0.62], ["O", "2i", 0.3877, 0.0555, 0.2462]], "relaxed_in": "r²SCAN+U (U = 1 eV on V)", "starting_structure": "a calculated one from the Open Quantum Materials Database"}, "ground_state": {"method": "r²SCAN+U", "program": "dft", "energy_above_hull_meV_per_atom": 24, "magnetic_order": "ferromagnetic", "kind_of_order_is_decided_in_this_method": false}, "notes_on_the_results": {"notes": ["Holes, whose edge lies at the zone-boundary point k = (0, 0, 0.5): 0.60 mₑ along c, 15.9 at 15° from the normal to the bc plane and 80 at 3° from the normal to the ac plane, with a harmonic mean of 1.73. Their density-of-states mass, that of one band with both spins which would hold as many carriers as all their valleys do, is 3.53 mₑ. At the edge's own wavevector, the next band of its spin lies 0.71 eV lower. Among the states within 0.1 eV of the edge, that vertical distance falls to about 0.22 eV. The other spin's edge lies about 2.16 eV lower.", "The gap of these bands, 0.69 eV, is well under HSE06's, 1.98, but HSE06 can overstate the gaps of such compounds, so either may be the nearer.", "The remaining notes are on the crystal's structure and ground state.", "The magnetic order is undecided, since the lowest states are too close to rank with confidence.", "The gap depends on the order: in r²SCAN+U and on the same k-points, another state, with opposed spins and no net moment, has a gap that is 0.07 eV wider."]}, "run_times": {"this_property": ["r²SCAN+U single point with band energies, 5 runs (17 atoms, 384 k-points, spin-polarised): from 30 s (bands at 170 k-points) to 62 s (bands at 307 k-points) on 16 vCPUs, summing to 3.9 min.", "BoltzTraP2, band interpolation and Boltzmann transport (17 atoms, 4 bands, 710 irreducible k-points): 13 s on 4 vCPUs (AMD EPYC).", "Together these used 63 vCPU-minutes."]}}